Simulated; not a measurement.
{"reaction": "Zn(NMe2)2 → Zn(NMe2) + NMe2", "what": "Loss of NMe2 from bis(dimethylamido)zinc as a radical, in the gas", "ligands": {"NMe2": "dimethylamido"}, "about": "Each species is calculated as one uncharged molecule in vacuum, in its lowest form found, whatever its form in a real solid, liquid or vapour. Molecules are chosen to fill series, and some have never been made.", "series": ["Loss of NMe2 from M(NMe2)2 as a radical, in the gas", "Loss of X from Zn(NMe2)X as a radical, in the gas", "Loss of X from ZnX2 as a radical, in the gas", "Loss of NMe2 from Zn(NMe2)Z as a radical, in the gas"], "method": {"program": "The DFT code, in Gaussian basis sets, with all electrons and scalar relativity (X2C).", "structures": "Shapes, conformers and spins were searched with the learned potential OrbMol-v2. The lowest few of each spin were then relaxed in PBE0-D3(BJ), which also gave the harmonic vibrations. That used x2c-TZVPPall on C and H, and the energies' basis on other atoms.", "energies": "Single points on those structures, each with a search for lower electronic states, in x2c-TZVPPall (quadruple zeta from K on) with added diffuse functions, and with no counterpoise correction. Open shells are unrestricted, and so is a singlet where that lowers it. Each species has the spin that is lowest in ωB97M-V, which is the main method. ωB97M(2) is a double hybrid.", "CCSD(T)": "On restricted Hartree–Fock orbitals, in x2c-TZVPPall, plus MP2's change on going to x2c-QZVPPall with added diffuse functions. Hf to Hg instead have cc-pwCVTZ-PP and cc-pwCVQZ-PP, with core potentials. The valence is correlated, with any shells just under it, and the rest is frozen. It isn't extrapolated to a complete basis.", "thermal_terms": "An ideal gas at 1 bar, of rigid rotors with PBE0-D3(BJ)'s unscaled harmonic vibrations. The entropy of modes under about 100 cm⁻¹ is damped by Grimme's formula. Only one conformer counts, so entropies and free energies of floppy molecules are rough. All the methods share these terms, and the spin–orbit shift.", "charges_and_bond_orders": "Intrinsic charges and spin populations come from the DFT code's own form of intrinsic atomic orbitals, and bond orders are Wiberg–Mayer indices in similar orbitals.", "spin_orbit_coupling": "Only degenerate radicals' first-order lowering is counted, from their PBE0 orbitals, or for a free atom from the DFT code's built-in PBE atom."}, "check_against_measurements": "This reaction counts as unchecked, as the check had too few cases like it. On 36 measured main-group bond enthalpies (nearly all to H, halogens or alkyls, and none of them to Ga or In), ωB97M-V is off by a mean of 10 kJ/mol (3.1%), and passes the marks that were set beforehand.", "check_of_the_search": "Of 139 random reactions that were searched again, with 2.5 times the effort and other random starts, 0 of 263 species and 2 of 32 saddles came out over 4 kJ/mol lower. The largest fall in a barrier was 41 kJ/mol (13%). The reaction enthalpies moved by a mean of 0.1 kJ/mol (0.04%). That leaves out 1 whose repeat hadn't ended.", "products_less_reactants": {"enthalpy_at_298_K_kJ_per_mol": {"ωB97M-V": 289.2, "PBE0-D3(BJ)": 271.9, "r²SCAN-D4": 262.4, "ωB97M(2)": 299.4, "CCSD(T)": 308.7}, "agreement": "The 5 values agree on its sign. They span 46 kJ/mol, or 16% of ωB97M-V's.", "its_parts_kJ_per_mol": {"ωB97M-V electronic energy": 301.5, "spin–orbit shift": 0.0, "PBE0-D3(BJ) zero-point energy": -13.0, "heating to 298 K": 0.7}, "PBE0-D3(BJ)_entropy_at_298_K_J_per_mol_K": 190, "ωB97M-V_Gibbs_energy_at_1_bar_kJ_per_mol": {"298 K": 233, "500 K": 191, "700 K": 150}, "D3(BJ)_dispersion's_part_of_PBE0's_value_kJ_per_mol": 8.0}, "the_broken_bond_in_PBE0-D3(BJ)": {"ligand": "NMe2", "distances_Å": {"Zn–N": 1.789}, "bond_order": 0.53, "relaxed_force_constant_N_per_m": 369, "ligand's_intrinsic_charge_e": -0.67, "ligand's_Bader_charge_e": -0.53, "electronic_energy_to_part_the_unrelaxed_fragments_kJ_per_mol": 291, "their_relaxation_afterwards_kJ_per_mol": {"the rest": -7, "the ligand": -1}}, "ceilings_on_the_rate": {"method": "A rough ceiling, as no path was searched: the equilibrium constant, times the rate at which the two products would rejoin if every collision of hard spheres 5 Å across did so, and at most kT/h. A barrier to rejoining, a change of spin or the need to line up makes the real rate lower, perhaps by powers of ten. It's the forward rate alone, in the high-pressure limit, so a small molecule at a reactor's pressure can be far slower, and a surface far faster. The rates aren't checked against measurements, and an error of 10 kJ/mol changes one 8-fold at 300 °C. The methods share their entropies, whose error can be tenfold too, and isn't in the spread.", "200 °C": {"log10_of_the_rate_per_s": {"ωB97M-V": -11.9, "PBE0-D3(BJ)": -10.0, "r²SCAN-D4": -8.9, "ωB97M(2)": -13.0, "CCSD(T)": -14.0}, "spread_across_methods_in_powers_of_ten": 5.1, "in_ωB97M-V": {"set_by": "the products' parting", "ΔH_kJ_per_mol": 288, "log10_of_the_prefactor_of_exp(−ΔH/RT)_per_s": 19.9}}, "300 °C": {"log10_of_the_rate_per_s": {"ωB97M-V": -6.2, "PBE0-D3(BJ)": -4.7, "r²SCAN-D4": -3.8, "ωB97M(2)": -7.2, "CCSD(T)": -8.0}, "spread_across_methods_in_powers_of_ten": 4.2, "in_ωB97M-V": {"set_by": "the products' parting", "ΔH_kJ_per_mol": 287, "log10_of_the_prefactor_of_exp(−ΔH/RT)_per_s": 19.9}}, "400 °C": {"log10_of_the_rate_per_s": {"ωB97M-V": -2.3, "PBE0-D3(BJ)": -0.9, "r²SCAN-D4": -0.2, "ωB97M(2)": -3.1, "CCSD(T)": -3.8}, "spread_across_methods_in_powers_of_ten": 3.6, "in_ωB97M-V": {"set_by": "the products' parting", "ΔH_kJ_per_mol": 286, "log10_of_the_prefactor_of_exp(−ΔH/RT)_per_s": 19.9}}}, "species": [{"species": "Zn(NMe2)2", "name": "bis(dimethylamido)zinc", "formula": "C4H12N2Zn", "spin": "singlet", "starts_relaxed": {"by the learned potential": 32, "by DFT, until clearly higher": 1}, "in_PBE0-D3(BJ)": {"bonds_to_the_centre": [{"ligand": "NMe2", "count": 2, "distances_Å": {"Zn–N": 1.789}, "bond_order": 0.53, "relaxed_force_constant_N_per_m": 369, "ligand's_intrinsic_charge_e": -0.67}], "angles_degrees": {"N–Zn–N": [180]}, "centre's_charge_e": {"intrinsic": 1.35, "Bader": 1.06}, "dipole_moment_D": 0.02, "highest_filled_level_eV": -5.71, "orbital_gap_eV": 5.3, "zero_point_energy_kJ_per_mol": 426.5, "entropy_at_298_K_J_per_mol_K": 416, "strongest_harmonic_infrared_bands_[cm⁻¹,km/mol]": [[1024, 211], [1242, 122], [2952, 576], [2974, 270], [3097, 111]], "atoms_Å": "Zn 0.000 0.000 0.000; C -0.659 -0.551 -2.719; N 0.353 -0.356 -1.717; C 1.683 -0.451 -2.254; H -1.662 -0.479 -2.292; H -0.576 -1.540 -3.196; H -0.591 0.198 -3.524; H 1.865 0.302 -3.037; H 1.869 -1.436 -2.711; H 2.437 -0.305 -1.479; C -0.507 -0.682 2.718; N -0.347 0.342 1.721; C -0.506 1.664 2.261; H 0.228 -0.580 3.531; H -0.382 -1.678 2.289; H -1.505 -0.648 3.184; H -1.504 1.808 2.706; H 0.229 1.873 3.054; H -0.380 2.427 1.491"}}, {"species": "Zn(NMe2)", "name": "(dimethylamido)zinc", "formula": "C2H6NZn", "spin": "doublet", "⟨S²⟩_in_ωB97M-V": 0.757, "starts_relaxed": {"by the learned potential": 16, "by DFT, until clearly higher": 1}, "in_PBE0-D3(BJ)": {"bonds_to_the_centre": [{"ligand": "NMe2", "count": 1, "distances_Å": {"Zn–N": 1.901}, "bond_order": 0.55, "relaxed_force_constant_N_per_m": 124, "ligand's_intrinsic_charge_e": -0.63}], "centre's_charge_e": {"intrinsic": 0.63, "Bader": 0.44}, "centre's_intrinsic_spin_population": 0.62, "dipole_moment_D": 0.4, "highest_filled_level_eV": -5.56, "orbital_gap_eV": 2.89, "zero_point_energy_kJ_per_mol": 210.8, "entropy_at_298_K_J_per_mol_K": 327, "strongest_harmonic_infrared_bands_[cm⁻¹,km/mol]": [[1134, 40], [1213, 32], [2951, 270], [2992, 95], [3089, 51]], "atoms_Å": "Zn 0.000 0.000 0.000; C -0.629 2.073 -1.880; N -0.635 1.727 -0.480; C -1.836 2.188 0.172; H -1.502 1.699 -2.439; H -0.629 3.167 -1.989; H 0.272 1.698 -2.372; H -1.877 3.286 0.138; H -1.845 1.897 1.226; H -2.767 1.821 -0.289"}}, {"species": "NMe2", "name": "dimethylaminyl radical", "formula": "C2H6N", "smiles": "C[N]C", "spin": "doublet", "⟨S²⟩_in_ωB97M-V": 0.754}], "run_times": ["search over shapes, conformers and spins, with the learned potential OrbMol-v2, 3 runs (9 to 19 atoms): 11 to 106 s each on 4 vCPUs (AMD EPYC).", "PBE0-D3(BJ) relaxations and vibrations, in the DFT code (19 atoms): 145 s on 8 vCPUs (AMD EPYC).", "single points in four functionals, with PBE0's charges and bond orders, in the DFT code (19 atoms): 110 s on 8 vCPUs (AMD EPYC).", "PBE0-D3(BJ) relaxations and vibrations, in the DFT code, 2 runs (9 to 10 atoms): 16 to 153 s each on 4 vCPUs (AMD EPYC).", "single points in four functionals, with PBE0's charges and bond orders, in the DFT code, 2 runs (9 to 10 atoms): 31 to 119 s each on 4 vCPUs (AMD EPYC).", "CCSD(T) in a triple-zeta basis, and MP2 in a quadruple-zeta one, in the DFT code (19 atoms): 446 s on 16 vCPUs (AMD EPYC).", "CCSD(T) in a triple-zeta basis, and MP2 in a quadruple-zeta one, in the DFT code, 2 runs (9 to 10 atoms): 28 to 330 s each on 8 vCPUs (AMD EPYC).", "PBE0-D3(BJ) single points of the two unrelaxed fragments, in the DFT code (10 atoms): 10 s on 4 vCPUs (AMD EPYC)."]}